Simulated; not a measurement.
{"material": "amorphous SiO₂/largely crystalline HfO₂ with an oxide layer of 75% Zr and 25% Nb", "family": "dipole layers between amorphous silica and largely crystalline hafnia", "design": {"dopant": "Nb", "codopant": "Zr", "share": 75}, "added_cations_1e14_per_cm2": {"Nb": 1.81, "Zr": 5.44}, "method": "Learned potentials made this structure. NEP89 quenched the two films, and PET-MAD relaxed them, and then, with every mass set to 25 u, melted the middle of the stack at 5000 K, held it at 3200 K for 4.5 ps, cooled it to 1400 K in 9 ps and then to 100 K, and relaxed it. r²SCAN at 500 eV (PAW, Γ point, dipole correction) then relaxed it for up to 12 steps, towards 0.12 eV/Å. Atoms tagged 0 stayed where the potentials put them, and those tagged 2 moved as one body. The undoped stacks' and crystalline oxides' values were calculated beforehand in the DFT code, with the same PAW files. A threshold shift is the vacuum step of a blank, which is the same stack with a layer of HfO₂, less this stack's.", "check_against_measurements": "This method missed its check: for six elements, differences between mean shifts were 0.32 V off, where 0.25 was allowed and predicting no change gives 0.44. That supports a large change's direction, and not its size. The other quantities are unchecked. No measured shift was compared for Nb. No measured shift was compared for Zr.", "limits": "There is no silicon channel, gate metal or fixed charge, and the layer was put at the interface by hand. The potentials have no explicit long-range electrostatics. PET-MAD's energies favour large dipoles more than r²SCAN's do, so it probably exaggerates differences between layers. The slab's free faces can set its gap. The melt's height is fixed by an assumed volume for each oxide, which the added thickness mostly repeats.", "note": "This is one small glass. Its step scatters from glass to glass by 0.6 to 1.2 V, depending on the layer, so only the mean of many is a prediction. A state's shares are as the DFT code divides it among the atoms, and another division would give other shares.", "zero_of_the_shifts": "The blank only adds HfO₂ to HfO₂, which should shift nothing, yet its vacuum step lies 0.26 ± 0.05 V from that of the stack with no layer, for an unknown cause. So the zero of these shifts is unsure by about that much, and those from the blank were mostly more negative than the measured ones. This layer's mean shift is negative from the blank and positive from the stack with no layer, so the calculation doesn't show which way it moves a threshold.", "threshold_shift_of_all_cells_V": {"mean": -0.087, "standard_error": 0.065, "cells": 128, "mean_from_the_stack_with_no_layer": 0.178}, "r2SCAN": {"vacuum_step_hafnia_less_silica_eV": -1.331, "slab_gap_eV": 2.295, "highest_filled_state_shares": {"O": 0.94, "Si": 0.0, "Hf": 0.06, "Zr": 0.0, "Nb": 0.0}, "lowest_empty_state_shares": {"O": 0.31, "Si": 0.01, "Hf": 0.03, "Zr": 0.02, "Nb": 0.62}, "threshold_shift_V": 0.24, "largest_force_left_eV_per_angstrom": 0.187, "dopants": {"Nb": {"effective_coordination_number": 4.74, "oxygen_bond_angstrom": 1.93, "share_of_its_oxygens_on_Si": 0.2, "share_of_its_oxygens_on_Hf": 0.5}, "Zr": {"effective_coordination_number": 5.51, "oxygen_bond_angstrom": 2.091, "share_of_its_oxygens_on_Si": 0.31, "share_of_its_oxygens_on_Hf": 0.66}}, "Si_O_Si_bridges": 42, "oxygens_on_one_Si": 12, "O_O_bonds": 0}, "structure_from_the_learned_potentials": {"cell_angstrom": [10.5, 10.5, 30.0], "elements": "O O O Si O O Si Si O O O O O O Si O O Si Si O O O Si O O Si Si Si Si O O O Si Si O O O O O O O O O Si O Si O O O O O O Si Si Si O Si O Si O Si O O Si O Si Si O O O O O O O Hf Hf O O O Hf O O O Hf O Hf Hf O O O O Hf O Hf O O Hf O Hf O Hf O O Hf O Hf O O O O O O Hf O O O O Hf Hf Hf O O O O O Hf O Hf O O O Hf Hf Hf O O Hf O Hf O O O O O O O Zr O Zr O O O O O O O O Zr Zr Nb Zr Zr O Nb O O O O O", "tags": "0101010001001100011110011111000000101000011100110011001110000000111100112121111221111222211111112111122221221222211122112221111212112112212211211111111111111111111111111", "positions_angstrom": [[1.491, 1.993, 9.118], [1.764, 4.328, 10.348], [9.067, 2.102, 5.612], [3.639, 8.259, 14.263], [9.126, 8.83, 7.77], [2.362, 4.314, 12.955], [10.117, 4.784, 8.494], [3.852, 3.66, 6.781], [1.049, 8.034, 7.837], [5.066, 8.378, 10.399], [8.272, 7.332, 5.77], [5.706, 0.946, 8.339], [7.292, 1.976, 10.247], [0.402, 10.125, 9.333], [5.2, 6.271, 7.396], [8.322, 10.027, 5.575], [3.523, 3.583, 8.341], [1.326, 0.675, 10.14], [1.277, 4.711, 11.829], [0.985, 8.766, 12.238], [7.036, 8.49, 12.059], [2.605, 4.09, 5.869], [10.39, 8.672, 8.772], [2.832, 2.026, 17.311], [0.975, 6.278, 11.935], [7.288, 2.544, 11.779], [6.19, 9.345, 10.998], [9.076, 4.922, 11.515], [1.323, 4.971, 6.243], [8.034, 4.657, 5.966], [4.728, 7.453, 6.39], [4.507, 6.543, 8.843], [7.152, 0.854, 9.09], [3.943, 8.838, 6.686], [2.537, 7.593, 10.33], [4.949, 4.838, 6.691], [9.733, 4.884, 10.041], [9.481, 3.463, 7.79], [6.614, 1.457, 5.893], [8.233, 0.871, 7.871], [0.058, 4.29, 5.504], [7.21, 9.926, 9.878], [10.307, 4.073, 12.322], [3.868, 7.873, 9.478], [1.112, 4.947, 7.872], [1.286, 8.006, 6.224], [0.616, 1.265, 11.484], [3.575, 2.703, 10.84], [4.82, 10.1, 6.259], [6.773, 6.34, 7.657], [7.731, 4.091, 11.603], [10.349, 7.73, 10.077], [9.26, 3.594, 6.173], [5.319, 1.043, 6.749], [2.62, 3.135, 9.602], [3.902, 8.989, 12.853], [3.725, 10.365, 11.992], [9.29, 6.03, 7.854], [9.034, 8.709, 6.145], [0.013, 8.662, 5.496], [8.076, 6.075, 6.773], [2.578, 8.879, 5.836], [1.52, 6.485, 5.746], [8.101, 0.973, 6.248], [5.288, 0.104, 11.546], [1.122, 7.654, 11.096], [7.822, 7.415, 12.976], [2.72, 10.445, 10.689], [3.565, 8.89, 8.265], [4.25, 2.17, 6.353], [3.22, 1.011, 13.04], [5.882, 2.66, 12.563], [6.942, 5.386, 23.798], [0.088, 5.147, 21.814], [4.23, 5.623, 23.898], [4.814, 9.099, 20.299], [10.108, 8.47, 16.103], [6.102, 0.163, 20.362], [3.872, 5.877, 16.125], [4.346, 1.721, 23.937], [8.254, 0.272, 23.94], [3.699, 1.296, 19.825], [6.361, 3.708, 20.379], [1.075, 8.731, 19.107], [1.269, 10.396, 20.302], [7.011, 7.314, 23.111], [1.448, 3.579, 22.328], [5.308, 7.336, 24.33], [0.027, 3.504, 23.917], [9.478, 7.921, 18.891], [5.672, 6.468, 17.698], [5.694, 10.136, 16.509], [6.94, 10.256, 14.962], [2.517, 0.356, 16.132], [8.215, 1.439, 21.697], [4.814, 3.661, 18.416], [9.604, 9.094, 23.733], [3.444, 9.515, 21.772], [1.84, 4.777, 18.643], [6.152, 4.143, 15.856], [8.739, 10.028, 15.638], [8.07, 8.072, 24.504], [8.357, 6.196, 21.966], [9.22, 5.123, 23.491], [5.737, 1.97, 22.504], [1.831, 1.503, 19.113], [2.76, 2.13, 22.855], [4.94, 5.41, 22.083], [10.468, 5.429, 18.687], [2.376, 5.036, 23.334], [3.024, 0.013, 24.097], [8.529, 9.027, 22.022], [6.432, 3.892, 22.349], [3.63, 9.603, 17.016], [9.163, 1.485, 16.21], [4.421, 1.015, 15.534], [10.303, 6.783, 23.977], [4.219, 8.95, 23.567], [5.501, 5.417, 19.495], [6.206, 6.057, 15.707], [4.677, 3.671, 24.412], [5.538, 0.031, 24.057], [8.065, 3.31, 23.396], [5.495, 8.879, 18.231], [0.886, 7.269, 20.596], [9.49, 6.325, 20.228], [1.997, 3.546, 20.213], [9.431, 1.815, 23.274], [5.874, 1.374, 17.651], [0.252, 0.366, 23.884], [3.497, 5.886, 19.033], [5.512, 1.937, 19.55], [6.874, 0.13, 22.431], [3.767, 7.557, 17.616], [10.364, 10.425, 14.247], [2.923, 7.364, 23.793], [1.733, 0.234, 22.364], [7.959, 6.778, 16.622], [1.339, 6.841, 22.586], [5.844, 8.785, 22.164], [0.471, 1.867, 21.817], [3.092, 8.523, 19.315], [0.881, 8.81, 22.7], [5.763, 7.333, 20.132], [3.69, 3.615, 14.804], [4.849, 8.142, 15.398], [4.751, 2.85, 16.534], [9.46, 4.528, 16.19], [10.299, 1.622, 13.198], [1.612, 7.278, 17.612], [8.884, 8.253, 13.88], [7.689, 9.537, 17.294], [3.105, 6.767, 13.895], [0.746, 6.367, 14.955], [1.652, 4.57, 16.598], [0.807, 2.492, 14.835], [7.698, 5.938, 19.349], [7.319, 7.779, 18.343], [10.152, 6.516, 16.757], [2.553, 5.218, 14.975], [3.957, 2.813, 12.798], [0.437, 8.29, 14.115], [2.312, 9.082, 14.862], [10.318, 2.946, 16.417], [8.411, 1.802, 12.698], [1.248, 10.471, 17.752], [6.815, 6.541, 13.889], [0.493, 2.822, 18.194], [8.737, 6.391, 12.07]]}, "structure_after_r2SCAN": {"cell_angstrom": [10.5, 10.5, 30.0], "elements": "O O O Si O O Si Si O O O O O O Si O O Si Si O O O Si O O Si Si Si Si O O O Si Si O O O O O O O O O Si O Si O O O O O O Si Si Si O Si O Si O Si O O Si O Si Si O O O O O O O Hf Hf O O O Hf O O O Hf O Hf Hf O O O O Hf O Hf O O Hf O Hf O Hf O O Hf O Hf O O O O O O Hf O O O O Hf Hf Hf O O O O O Hf O Hf O O O Hf Hf Hf O O Hf O Hf O O O O O O O Zr O Zr O O O O O O O O Zr Zr Nb Zr Zr O Nb O O O O O", "tags": "0101010001001100011110011111000000101000011100110011001110000000111100112121111221111222211111112111122221221222211122112221111212112112212211211111111111111111111111111", "positions_angstrom": [[1.491, 1.993, 9.118], [1.762, 4.308, 10.324], [9.067, 2.102, 5.612], [3.609, 8.179, 14.162], [9.126, 8.83, 7.77], [2.274, 4.196, 12.934], [10.117, 4.784, 8.494], [3.852, 3.66, 6.781], [1.049, 8.034, 7.837], [5.064, 8.378, 10.383], [8.272, 7.332, 5.77], [5.706, 0.946, 8.339], [7.275, 1.99, 10.228], [0.381, 10.125, 9.344], [5.2, 6.271, 7.396], [8.322, 10.027, 5.575], [3.523, 3.583, 8.341], [1.304, 0.682, 10.147], [1.241, 4.665, 11.798], [1.016, 8.748, 12.168], [7.066, 8.546, 11.997], [2.605, 4.09, 5.869], [10.39, 8.672, 8.772], [2.802, 2.182, 17.175], [1.001, 6.243, 11.904], [7.278, 2.548, 11.764], [6.17, 9.368, 10.968], [9.05, 4.916, 11.493], [1.323, 4.971, 6.243], [8.034, 4.657, 5.966], [4.728, 7.453, 6.39], [4.507, 6.543, 8.843], [7.152, 0.854, 9.09], [3.943, 8.838, 6.686], [2.539, 7.555, 10.298], [4.949, 4.838, 6.691], [9.735, 4.857, 10.036], [9.481, 3.463, 7.79], [6.614, 1.457, 5.893], [8.233, 0.871, 7.871], [0.058, 4.29, 5.504], [7.2, 9.931, 9.857], [10.263, 4.076, 12.316], [3.868, 7.87, 9.468], [1.112, 4.947, 7.872], [1.286, 8.006, 6.224], [0.61, 1.285, 11.488], [3.552, 2.651, 10.859], [4.82, 10.1, 6.259], [6.773, 6.34, 7.657], [7.699, 4.107, 11.592], [10.352, 7.697, 10.049], [9.26, 3.594, 6.173], [5.319, 1.043, 6.749], [2.629, 3.115, 9.607], [3.904, 8.905, 12.762], [3.691, 10.323, 11.975], [9.29, 6.03, 7.854], [9.034, 8.709, 6.145], [0.013, 8.662, 5.496], [8.076, 6.075, 6.773], [2.578, 8.879, 5.836], [1.52, 6.485, 5.746], [8.101, 0.973, 6.248], [5.25, 0.106, 11.534], [1.128, 7.612, 11.057], [7.852, 7.446, 12.86], [2.7, 10.439, 10.673], [3.565, 8.89, 8.265], [4.25, 2.17, 6.353], [3.182, 0.91, 13.093], [5.864, 2.647, 12.54], [7.076, 5.623, 23.481], [0.205, 5.359, 21.538], [4.364, 5.86, 23.581], [4.914, 9.296, 20.008], [10.174, 8.491, 15.983], [6.06, 0.434, 20.112], [3.59, 5.776, 16.303], [4.481, 1.957, 23.62], [8.388, 0.508, 23.623], [3.552, 1.585, 19.799], [6.436, 3.933, 20.08], [1.142, 8.924, 18.767], [1.247, 10.528, 20.014], [7.146, 7.55, 22.794], [1.582, 3.816, 22.012], [5.443, 7.573, 24.014], [0.162, 3.74, 23.6], [9.588, 8.015, 18.6], [5.717, 6.689, 17.49], [5.79, 10.52, 16.46], [6.855, 10.159, 14.84], [2.584, 0.636, 15.844], [8.35, 1.675, 21.383], [4.543, 3.988, 18.373], [9.739, 9.33, 23.416], [3.532, 9.675, 21.47], [2.212, 5.17, 18.33], [6.178, 4.332, 15.818], [8.719, 9.97, 15.4], [8.205, 8.308, 24.187], [8.491, 6.433, 21.65], [9.354, 5.36, 23.175], [5.871, 2.207, 22.187], [1.713, 1.694, 18.909], [2.895, 2.366, 22.539], [5.074, 5.647, 21.766], [10.645, 5.494, 18.446], [2.51, 5.272, 23.018], [3.159, 0.249, 23.78], [8.663, 9.264, 21.706], [6.566, 4.128, 22.033], [3.838, 9.829, 16.602], [9.091, 1.564, 15.607], [4.539, 1.383, 15.399], [10.438, 7.02, 23.66], [4.354, 9.187, 23.25], [5.617, 5.704, 19.315], [6.31, 6.23, 15.549], [4.812, 3.907, 24.095], [5.672, 0.268, 23.741], [8.199, 3.547, 23.079], [5.602, 9.111, 18.0], [1.009, 7.452, 20.288], [9.656, 6.433, 19.924], [1.998, 3.902, 19.853], [9.566, 2.052, 22.957], [5.85, 1.744, 17.615], [0.386, 0.602, 23.568], [3.691, 6.354, 19.041], [5.36, 2.224, 19.498], [7.008, 0.367, 22.115], [3.856, 7.801, 17.327], [10.4, 10.348, 14.082], [3.057, 7.6, 23.476], [1.868, 0.47, 22.047], [8.011, 6.961, 16.385], [1.474, 7.078, 22.269], [5.979, 9.021, 21.847], [0.624, 2.096, 21.446], [3.18, 8.889, 18.945], [1.016, 9.046, 22.383], [6.062, 7.611, 19.883], [3.737, 3.739, 14.693], [4.792, 7.889, 15.272], [4.718, 3.167, 16.474], [9.384, 4.536, 16.03], [10.284, 1.609, 13.224], [1.753, 7.297, 17.456], [8.877, 8.265, 13.814], [7.844, 9.816, 17.194], [3.073, 6.675, 13.842], [0.689, 6.328, 14.83], [1.466, 4.478, 16.457], [1.005, 2.288, 14.853], [7.831, 6.087, 19.037], [7.434, 7.988, 18.152], [10.126, 6.472, 16.627], [2.446, 5.186, 14.908], [3.948, 2.74, 12.823], [0.483, 8.277, 14.05], [2.334, 9.023, 14.787], [10.241, 2.928, 16.267], [8.4, 1.788, 12.653], [1.366, 10.58, 17.428], [6.822, 6.539, 13.69], [0.056, 2.553, 18.028], [8.77, 6.422, 11.972]]}, "run_times": ["melt and quench of 2 cells with the learned potential PET-MAD, 64 runs (169 atoms): 2,537 to 5,374 s each on 4 vCPUs (AMD EPYC, Intel Xeon).", "r²SCAN relaxation, 128 runs (169 atoms): 93 to 1,081 s each on 16 vCPUs (AMD EPYC, Intel Xeon).", "HSE06 single point, 4 runs (169 atoms): 486 to 819 s each on 16 vCPUs (AMD EPYC, Intel Xeon)."]}